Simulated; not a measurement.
{"formula": "BaPtSn2Si", "space_group": "I4mm", "property": "plasma frequency and Fermi velocity", "method": {"name": "r²SCAN", "program": "The DFT code and BoltzTraP2 26.3.1", "known_error": "In our tests on 28 metals, its plasma frequencies missed the measured ones by 13% in the median and were mostly too high, most of all in the magnets Fe and FeSn, at 1.7 and 2.6 times the measured."}, "notes": ["BoltzTraP2 interpolated the bands from 399 irreducible k-points. The sums over the Fermi surface are at 300 K, without spin–orbit coupling. The plasma frequency is Drude's, unscreened. All electrons are taken to have one mean free path λ, which isn't calculated. Correlations that make electrons heavier are left out."], "values": {"plasma_frequency_eV": 4.04, "rms_fermi_velocity_1e5_m_per_s": 7.18, "resistivity_times_mean_free_path_1e-16_ohm_m2": 22.6, "lowest_plasma_frequency_eV": 3.94, "highest_plasma_frequency_eV": 4.09, "resistivity_times_mean_free_path_along_best_axis_1e-16_ohm_m2": 22.3, "resistivity_times_mean_free_path_along_worst_axis_1e-16_ohm_m2": 22.8}, "structure": {"cell": {"a": 4.768, "c": 10.749}, "sites": [["Ba", "2a", 0, 0, 0], ["Pt", "2a", 0, 0, 0.3657], ["Sn", "4b", 0, 0.5, 0.2426], ["Si", "2a", 0, 0, 0.5855]], "relaxed_in": "r²SCAN", "starting_structure": "a calculated one from the Open Quantum Materials Database"}, "ground_state": {"method": "r²SCAN", "program": "dft", "energy_above_hull_meV_per_atom": 48, "magnetic_order": "none"}, "notes_on_the_results": {"notes": ["The plasma frequency is 4.09 eV in the ab plane and 3.94 along c, with a root mean square of 4.04. On their own k-mesh, these sums have 0.30 states per eV and atom at the Fermi level.", "The resistivity times λ is 22.8 × 10⁻¹⁶ Ω m² in the ab plane and 22.3 along c, with a harmonic mean of 22.6."]}, "run_times": {"this_property": ["r²SCAN single point with band energies, 4 runs (5 atoms, 400 k-points): from 15 s (bands at 66 k-points) to 37 s (bands at 320 k-points) on 4 vCPUs (AMD EPYC), summing to 1.8 min.", "r²SCAN single point with band energies (5 atoms, 400 k-points, bands at 399 k-points): 11 s on 16 vCPUs (AMD EPYC).", "BoltzTraP2, band interpolation and Boltzmann transport, 3 runs (5 atoms, 3 bands): from 8 s (66 irreducible k-points) to 8 s (399 irreducible k-points) on 4 vCPUs, summing to 24 s.", "Together these used 12 vCPU-minutes."]}}